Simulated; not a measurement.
{"formula": "Ti3O3N2", "space_group": "Cm", "property": "piezoelectric response", "method": {"name": "r²SCAN, from the Berry phases and stresses of strained cells, the Born charges and the vibrations at Γ, at 0 K", "program": "dft", "known_error": "In our tests of r²SCAN on three crystals like wurtzite, d₃₃ was 2 to 20% from the measured one, and a soft crystal's coefficients, or those whose electrons' and atoms' parts largely cancel, can be much further off."}, "notes": ["The coefficients are the independent ones of one domain, in Voigt's notation, with x along a and y in the plane of a and b. e is for a held strain, and d for a free crystal. Both change sign in the inverted crystal.", "The remaining notes are on the crystal's structure and ground state.", "The gap in r²SCAN is typically 20 to 30% too narrow, by our tests."], "values": {"largest_longitudinal_e_C_per_m2": 1.25, "largest_longitudinal_d_pC_per_N": 3.6, "largest_shear_d_pC_per_N": 4.4, "size_of_hydrostatic_d_pC_per_N": 3.6, "largest_longitudinal_g_mV_m_per_N": 7.7, "largest_thickness_coupling_k2_percent": 0.9, "largest_shear_thickness_coupling_k2_percent": 0.4, "largest_clamped_film_e31f_C_per_m2": 0.55, "largest_harvesting_figure_GPa": 1.4, "e_C_per_m2": {"e11": 0.29, "e12": 0.64, "e13": 0.22, "e15": 0.01, "e24": 0.14, "e26": 0.23, "e31": 0.26, "e32": 0.43, "e33": 1.23, "e35": 0.05}, "d_pC_per_N": {"d11": 0.1, "d12": 1.7, "d13": -0.1, "d15": 0.0, "d24": 1.1, "d26": 4.2, "d31": -0.2, "d32": -0.2, "d33": 3.6, "d35": 0.6}, "elastic_constants_GPa": {"C11": 326, "C12": 160, "C13": 95.1, "C22": 375, "C23": 146, "C33": 355, "C44": 130, "C55": 88.1, "C66": 54.1, "C15": 7.2, "C25": 3.3, "C35": -1.3, "C46": 0.1}}, "structure": {"cell": {"a": 9.694, "b": 3.821, "c": 9.836, "beta": 90.53}, "sites": [["Ti", "2a", 0, 0, 0], ["Ti", "2a", 0.0014, 0, 0.3748], ["Ti", "2a", 0.0543, 0, 0.6832], ["Ti", "2a", 0.6549, 0, 0.1916], ["Ti", "2a", 0.7138, 0, 0.4907], ["Ti", "2a", 0.7195, 0, 0.8739], ["O", "2a", 0.5389, 0, 0.0047], ["O", "2a", 0.6077, 0, 0.6855], ["O", "2a", 0.807, 0, 0.0492], ["O", "2a", 0.8089, 0, 0.3159], ["O", "2a", 0.8961, 0, 0.8117], ["O", "2a", 0.9017, 0, 0.5518], ["N", "2a", 0.0918, 0, 0.1791], ["N", "2a", 0.1591, 0, 0.8622], ["N", "2a", 0.1647, 0, 0.5137], ["N", "2a", 0.5487, 0, 0.3611]], "relaxed_in": "r²SCAN", "starting_structure": "a calculated one from the Alexandria database"}, "ground_state": {"method": "r²SCAN", "program": "dft", "energy_above_hull_meV_per_atom": 10, "magnetic_order": "none"}, "notes_on_the_results": {"notes": ["The longitudinal e is largest in size along (x, y, z) = (0.10, 0.00, 0.99), at +1.25 C/m². Of that, −0.21 comes from the electrons with the atoms held, and +1.46 from the atoms' shifts.", "A plate's most nearly longitudinal thickness vibration has a coupling k² of up to 0.9%, with the plate's normal along (x, y, z) = (0.20, 0.00, 0.98). Along it, the static permittivity with the cell held is 54.2, and the stiffness against stretching is 348 GPa. A shear thickness vibration's k² is up to 0.4%, with the normal along (x, y, z) = (−0.47, 0.54, 0.70). Its motion is along (x, y, z) = (0.49, −0.55, 0.68), with an e of 0.41 C/m² in size and a stiffness at zero field of 105 GPa. The static permittivity along that normal is 43.1.", "In a film that its substrate holds in the plane, the transverse coefficient e₃₁,f, which is the charge on its faces for a stretch in the plane, is up to 0.55 C/m² in size, with the film's normal along (x, y, z) = (0.96, 0.00, 0.28). With that normal, e₃₁,f is +0.55 C/m² for a stretch along (x, y, z) = (0.00, 1.00, 0.00), against +0.39 for one across that. Of the +0.55, +0.27 comes from the electrons with the atoms held, and +0.28 from the atoms' shifts, to which the vibration at 449 cm⁻¹ (70% Ti and 28% O, by kinetic energy) gives +0.73. The harvesting figure e₃₁,f²/ε is up to 1.4 GPa, with the normal along (x, y, z) = (0.99, 0.00, 0.17), where e₃₁,f is 0.54 C/m² in size and the film's relative permittivity is 23.3.", "In size, the largest longitudinal d is 3.6 pC/N, along (x, y, z) = (0.05, 0.00, 1.00). The largest voltage coefficient g of a plate with electrodes on its faces, which is d over the free crystal's permittivity, both along its normal, is 7.7 mV m/N, along (x, y, z) = (0.65, 0.76, 0.04). The largest shear coefficient of any cut is 4.4 pC/N in size, with the field along (x, y, z) = (−0.34, 0.61, 0.71), and the shear in a plane that contains the field. The hydrostatic coefficient, which is the polarisation that an equal pressure on all sides gives, is 3.6 pC/N in size."]}, "run_times": {"this_property": ["r²SCAN DFPT Γ-point phonons, permittivity and Born charges with their ground state (16 atoms, 80 k-points, further k-points of its own for the field's response): 59 s on 16 vCPUs (AMD EPYC).", "r²SCAN single point with Berry-phase polarisation, 5 runs (16 atoms, 147 k-points): 43 to 45 s each on 4 vCPUs (Intel Xeon), summing to 3.6 min.", "r²SCAN single point with Berry-phase polarisation, 4 runs (16 atoms, 147 k-points): 11 to 16 s each on 16 vCPUs (AMD EPYC), summing to 55 s.", "Together these used 45 vCPU-minutes."]}}